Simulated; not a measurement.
{"formula": "La2ScInO", "space_group": "P4/mmm", "property": "orbital make-up of the electronic states", "method": {"name": "r²SCAN, with Löwdin's projections of the states", "program": "our DFT code", "known_error": "In our tests on 61 crystals, our DFT code and VASP agreed within 0.05 eV on a centre and 1 point on a share nine times in ten, but another choice of orbitals often changes a share by 10 to 60% of itself, and typically moves a centre by 0.1 eV, or by 0.3 for an early metal's d and 0.7 for a metal's p."}, "notes": ["Our DFT code projects the states on free atoms' orbitals, made orthogonal by Löwdin's method, and our own script averages over energy, so counts and shares are approximate.", "A shell's centre is the mean energy of the middle 80% of its filled states, over all its element's atoms, and its marks are the means around their 10% and 90% points. Its count includes its share of the bonds, so a formally empty shell has one too.", "What a shell has below the lowest energy that is counted, as in the 2s bands of N, O and F, is left out, so its count can be short.", "Energies are from the Fermi level, and states are counted down to −12 eV, or −17 for In 5s. A shell may have gaps between its marks, so its centre is a mean and needn't be a level. Weight in a distant band can pull a mark far out, and the centre too.", "Densities of states are of both spins, and are converged to about 5%, except beside narrow peaks and in dips. Those at the Fermi level are averaged over about 0.1 eV, so beside a steep edge they take in its tail.", "The rest of the states lies in shells that aren't named, such as most elements' outer s, or in no orbital, as between the atoms. Most metals' empty p shells aren't projected on, so their neighbours' counts and shares take in part of that weight.", "The d shells of La and Sc are wide enough to take in part of the neighbours' states, so their weight in the filled states and at the Fermi level can be too high.", "The f shell of La is empty in the free atom, so its count is mixed in from other states, and its weight in the filled states and at the Fermi level depends much on the projection.", "These states are calculated without spin–orbit coupling, which would split In 5p."], "caution": "The crystal's structure or ground state is in some doubt; see the notes after the results.", "values": {"filled_shells": {"La 5d": {"electrons_per_atom": 2.2, "centre_eV": -1.79, "lower_mark_eV": -5.7, "upper_mark_eV": -0.2}, "La 4f": {"electrons_per_atom": 0.1, "centre_eV": -1.87, "lower_mark_eV": -5.6, "upper_mark_eV": -0.1}, "Sc 3d": {"electrons_per_atom": 1.5, "centre_eV": -1.69, "lower_mark_eV": -6.0, "upper_mark_eV": -0.1}, "In 5s": {"electrons_per_atom": 1.2, "centre_eV": -5.36, "lower_mark_eV": -5.9, "upper_mark_eV": -4.4}, "In 5p": {"electrons_per_atom": 2.2, "centre_eV": -1.46, "lower_mark_eV": -2.4, "upper_mark_eV": -0.4}, "O 2p": {"electrons_per_atom": 4.8, "centre_eV": -5.71, "lower_mark_eV": -6.5, "upper_mark_eV": -4.9}}, "states_at_the_fermi_level_per_eV_per_atom": 0.78, "mean_states_per_eV_per_atom_in_ranges_from_the_fermi_level": {"−1.5 to 0 eV": 0.65, "−0.3 to 0 eV": 0.94, "0 to 0.3 eV": 0.72, "0 to 1.5 eV": 0.97}, "shares_at_the_fermi_level_percent": {"La 5d": 48, "Sc 3d": 30, "In 5p": 8, "La 4f": 6, "O 2p": 1, "the rest": 7}, "states_at_the_fermi_level_per_eV_per_atom_of_its_element": {"La 5d": 0.93, "La 4f": 0.12, "Sc 3d": 1.19, "In 5s": 0.014, "In 5p": 0.3, "O 2p": 0.035}}, "structure": {"cell": {"a": 5.211, "c": 4.382}, "sites": [["La", "2e", 0, 0.5, 0.5], ["Sc", "1a", 0, 0, 0], ["In", "1c", 0.5, 0.5, 0], ["O", "1b", 0, 0, 0.5]], "relaxed_in": "r²SCAN", "starting_structure": "a calculated one from the Alexandria database"}, "ground_state": {"method": "r²SCAN", "program": "our DFT code", "energy_above_hull_meV_per_atom": 63, "magnetic_order": "ferromagnetic", "kind_of_order_is_decided_in_this_method": false}, "notes_on_the_results": {"notes": ["Within 1.5 eV of the Fermi level the density of states, per eV and atom and averaged over about 0.1 eV, is highest (1.29) at +1.10 eV. Within 1.5 eV of the Fermi level it is lowest (0.39) at −0.90 eV.", "The remaining notes are on the crystal's structure and ground state.", "The magnetic order is undecided, since a rougher run with opposed spins, which are slight within the atomic spheres, ended near or below parallel spins and wasn't followed up. DFT often gives a metal weak moments that the real one lacks, so this one's may not be real."]}, "run_times": {"this_property": ["Our DFT code, r²SCAN single point with density of states (5 atoms, 392 k-points, 2,535-point k-mesh for the density of states, spin-polarised): 19 s on 16 vCPUs (AMD EPYC)."]}}